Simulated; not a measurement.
{"formula": "Ti2AsSe2", "space_group": "R-3m", "property": "relaxed structure and formation energy", "method": {"name": "r²SCAN+rVV10", "program": "dft", "known_error": "On layered crystals in our tests, it missed measured formation enthalpies by 0.08 eV per atom and volumes by 1.9% on average. Its competing phases and elements may have used any of our builds. Put on one zero, their energies agreed within 0.13 meV per atom in nine of ten, but about one magnetic run in fifty ended in another state."}, "notes": ["A learned potential took the relaxation's first steps, and DFT finished it. No distortion of lower symmetry was looked for, except any that an order of spins or orbitals brings, so the crystal may be unstable against one.", "The hull is built from a list of measured and predicted phases of these elements, in the same method. Most of those were relaxed by a learned potential and then loosely by DFT, which in a few left the potential's cell as it was.", "In our tests the cohesive energies of 22 transition metals missed by 0.4 eV per atom on average, and a compound carries its elements' errors in proportion.", "The states at the Fermi level are averaged over about 0.1 eV.", "The formation energy is relative to ω-Ti (lower in r²SCAN+rVV10 than its usual form), grey As and trigonal Se.", "Our list of phases has no other structure of this formula, so none was compared."], "values": {"formation_energy_eV_per_atom": -1.187, "energy_above_hull_meV_per_atom": 29, "cohesive_energy_eV_per_atom": 4.85, "band_gap_eV": 0.0, "states_at_fermi_level_per_eV_per_atom": 0.5, "unenhanced_sommerfeld_coefficient_mJ_per_K2_per_mol_of_atoms": 1.17, "density_g_per_cm3": 5.43, "volume_Å3_per_atom": 20.09, "magnetic_order": "none", "dimensions_of_bonding": 2, "is_polar": false, "nearest_neighbours_Å": {"Ti–Se": 2.56, "Ti–As": 2.57}, "neighbours": {"Ti": "3 Se at 2.56 Å and 3 As at 2.57 Å [TiSe₃As₃ octahedron]", "As": "6 Ti at 2.57 Å", "Se": "3 Ti at 2.56 Å"}, "shortest_distances_of_other_pairs_Å": {"Ti–Ti": 3.58}, "lowest_mixture_of_other_formulas": [{"formula": "Ti13Se24", "space_group": "P-1", "share_of_atoms": 0.569, "formation_energy_eV_per_atom": -1.328, "structure_is_by_analogy": true}, {"formula": "TiAs", "space_group": "P6_3/mmc", "share_of_atoms": 0.339, "formation_energy_eV_per_atom": -1.082, "structure_is_from": "the Materials Project"}, {"formula": "TiAsSe", "space_group": "Immm", "share_of_atoms": 0.092, "formation_energy_eV_per_atom": -1.018, "structure_is_by_analogy": true}], "energy_above_that_mixture_meV_per_atom": 29}, "structure": {"cell": {"a": 3.579, "c": 27.158}, "sites": [["Ti", "6c", 0, 0, 0.3893], ["As", "3a", 0, 0, 0], ["Se", "6c", 0, 0, 0.222]], "relaxed_in": "r²SCAN+rVV10", "before_relaxation": {"source": "a calculated one from the Alexandria database", "space_group": "R-3m", "cell": {"a": 3.594, "c": 28.357}, "sites": [["Ti", "6c", 0, 0, 0.3874], ["As", "3a", 0, 0, 0], ["Se", "6c", 0, 0, 0.2256]]}}, "notes_on_the_results": {"notes": ["Through its 3 As and 3 Se, Ti shares edges with 9 Ti, and corners with 3 Ti (Ti–As–Ti 180°).", "The strongest bonds, judged by their lengths, form layers, and the shortest contact between those is Se–Se at 3.65 Å.", "No lower state came from starting with parallel or opposed spins."]}, "run_times": {"relaxation_and_ground_state": ["The learned potential PET-MAD, first guess at the structure, which DFT may not use (5 atoms): 9 s on 4 vCPUs (AMD EPYC).", "r²SCAN+rVV10 single point, 9 runs: from 5 s (5 atoms, 392 k-points, light settings) to 14 s (5 atoms, 432 k-points, spin-polarised, light settings) on 4 vCPUs (AMD EPYC), summing to 91 s.", "r²SCAN+rVV10 single point, 2 runs (10 atoms, 196 k-points, spin-polarised, light settings): 7 to 10 s each on 16 vCPUs (AMD EPYC).", "r²SCAN+rVV10 relaxation (5 atoms, 432 k-points, 6 steps): 15 s on 4 vCPUs (AMD EPYC).", "r²SCAN+rVV10 relaxation (5 atoms, 1,024 k-points, 5 steps): 11 s on 16 vCPUs (AMD EPYC).", "r²SCAN+rVV10 single point with band energies (5 atoms, 578 k-points, bands at 267 k-points): 8 s on 16 vCPUs (AMD EPYC).", "Together these used 17 vCPU-minutes."]}}